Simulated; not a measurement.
{"material": "amorphous SiO₂/largely crystalline HfO₂ with an oxide layer of 75% Nb and 25% Te", "family": "dipole layers between amorphous silica and largely crystalline hafnia", "design": {"dopant": "Te", "codopant": "Nb", "share": 75}, "added_cations_1e14_per_cm2": {"Nb": 5.44, "Te": 1.81}, "method": "Learned potentials made this structure. NEP89 quenched the two films, and PET-MAD relaxed them, and then, with every mass set to 25 u, melted the middle of the stack at 5000 K, held it at 3200 K for 4.5 ps, cooled it to 1400 K in 9 ps and then to 100 K, and relaxed it. r²SCAN at 500 eV (PAW, Γ point, dipole correction) then relaxed it for up to 12 steps, towards 0.12 eV/Å. Atoms tagged 0 stayed where the potentials put them, and those tagged 2 moved as one body. The undoped stacks' and crystalline oxides' values were calculated beforehand in the DFT code, with the same PAW files. A threshold shift is the vacuum step of a blank, which is the same stack with a layer of HfO₂, less this stack's.", "check_against_measurements": "This method missed its check: for six elements, differences between mean shifts were 0.32 V off, where 0.25 was allowed and predicting no change gives 0.44. That supports a large change's direction, and not its size. The other quantities are unchecked. No measured shift was compared for Nb. No measured shift was compared for Te.", "limits": "There is no silicon channel, gate metal or fixed charge, and the layer was put at the interface by hand. The potentials have no explicit long-range electrostatics. PET-MAD's energies favour large dipoles more than r²SCAN's do, so it probably exaggerates differences between layers. The slab's free faces can set its gap. The melt's height is fixed by an assumed volume for each oxide, which the added thickness mostly repeats.", "note": "This is one small glass. Its step scatters from glass to glass by 0.6 to 1.2 V, depending on the layer, so only the mean of many is a prediction. A state's shares are as the DFT code divides it among the atoms, and another division would give other shares.", "zero_of_the_shifts": "The blank only adds HfO₂ to HfO₂, which should shift nothing, yet its vacuum step lies 0.26 ± 0.05 V from that of the stack with no layer, for an unknown cause. So the zero of these shifts is unsure by about that much, and those from the blank were mostly more negative than the measured ones.", "threshold_shift_of_all_cells_V": {"mean": -0.487, "standard_error": 0.064, "cells": 126, "mean_from_the_stack_with_no_layer": -0.21}, "r2SCAN": {"vacuum_step_hafnia_less_silica_eV": -0.602, "slab_gap_eV": 2.343, "highest_filled_state_shares": {"Si": 0.0, "O": 0.94, "Hf": 0.06, "Te": 0.0, "Nb": 0.0}, "lowest_empty_state_shares": {"Si": 0.0, "O": 0.3, "Hf": 0.04, "Te": 0.11, "Nb": 0.55}, "threshold_shift_V": -0.558, "largest_force_left_eV_per_angstrom": 0.114, "dopants": {"Nb": {"effective_coordination_number": 4.94, "oxygen_bond_angstrom": 1.949, "share_of_its_oxygens_on_Si": 0.0, "share_of_its_oxygens_on_Hf": 0.7}, "Te": {"effective_coordination_number": 3.32, "oxygen_bond_angstrom": 1.916, "share_of_its_oxygens_on_Si": 0.0, "share_of_its_oxygens_on_Hf": 0.43}}, "Si_O_Si_bridges": 47, "oxygens_on_one_Si": 2, "O_O_bonds": 0}, "structure_from_the_learned_potentials": {"cell_angstrom": [10.5, 10.5, 30.0], "elements": "Si Si O O Si O Si O Si Si O O O O O O Si O O Si O O Si O O O O O Si O O O O Si O O Si Si O O Si O Si Si O O Si Si O O O O O O Si O O O O O O O Si O O Si O Si Si O O Si O O O O O O Hf O Hf O O O Hf O O O O O O O Hf O O Hf O O O Hf O Hf Hf Hf Hf O Hf O Hf Hf O Hf O O O O O Hf O O Hf Hf O O Hf Hf O O O O O O O O O Hf Hf O O O Hf O Hf Hf Te O O O O O O O O Nb Nb O O O Nb Nb O O O Nb Nb O Te O O O O", "tags": "010100001110000111011110010011111110011000011100010101100011100111101110222111122111211111221222111121221221211221212112212121111211122211211112111111111111111111111111111", "positions_angstrom": [[4.026, 0.804, 6.043], [7.929, 3.493, 11.798], [7.85, 9.579, 5.197], [8.151, 6.274, 9.799], [6.425, 9.243, 5.955], [7.815, 1.216, 8.411], [9.622, 6.257, 5.872], [5.628, 2.714, 8.69], [4.8, 8.231, 10.368], [2.678, 2.788, 10.454], [2.696, 6.06, 11.734], [0.784, 2.546, 5.352], [5.471, 4.987, 5.403], [0.204, 5.222, 5.172], [9.85, 6.064, 7.491], [6.082, 7.796, 9.495], [6.894, 2.061, 9.434], [1.697, 10.044, 9.495], [6.724, 6.075, 7.464], [6.709, 6.367, 9.054], [10.279, 4.225, 9.445], [3.632, 3.995, 10.037], [0.038, 4.117, 11.037], [9.876, 7.841, 5.525], [8.093, 5.905, 5.363], [4.47, 9.825, 10.388], [2.8, 4.302, 5.291], [1.184, 4.244, 7.365], [8.668, 6.253, 11.347], [6.414, 1.032, 10.568], [1.501, 6.152, 9.189], [2.184, 2.028, 9.127], [0.771, 4.773, 16.05], [4.801, 4.096, 8.949], [5.735, 5.217, 9.618], [3.598, 0.368, 7.576], [8.024, 10.09, 8.32], [2.242, 6.865, 10.417], [4.959, 7.761, 11.909], [4.524, 2.376, 5.887], [1.084, 0.961, 5.655], [5.212, 10.276, 5.571], [9.383, 9.387, 5.767], [8.764, 9.368, 11.358], [7.732, 5.101, 12.12], [3.581, 1.779, 11.322], [1.238, 4.073, 5.753], [2.177, 0.593, 8.365], [4.113, 4.438, 7.544], [0.541, 7.394, 15.175], [6.049, 7.687, 5.556], [3.529, 7.509, 9.681], [2.629, 0.649, 5.175], [8.309, 9.501, 9.804], [6.629, 0.876, 12.164], [6.734, 9.429, 7.557], [9.28, 9.691, 7.372], [1.032, 0.646, 7.243], [7.628, 3.264, 10.216], [1.477, 3.44, 11.325], [1.236, 7.993, 10.989], [10.432, 10.447, 5.074], [4.257, 4.004, 5.987], [7.797, 10.25, 12.345], [9.069, 0.872, 19.576], [1.285, 9.588, 11.001], [10.278, 9.992, 11.468], [0.467, 5.274, 8.385], [3.928, 0.234, 11.631], [10.186, 5.654, 11.524], [2.461, 10.106, 12.028], [6.55, 6.152, 5.87], [5.479, 9.755, 24.114], [7.945, 8.336, 22.772], [2.93, 9.879, 24.227], [0.678, 2.145, 18.019], [8.768, 5.436, 15.468], [0.19, 1.182, 22.165], [0.248, 4.692, 19.974], [10.452, 9.906, 24.27], [9.781, 1.332, 23.918], [8.335, 2.696, 17.082], [0.216, 8.147, 22.228], [6.958, 9.987, 20.598], [9.548, 4.67, 23.785], [3.428, 7.039, 16.583], [4.306, 10.132, 20.345], [7.112, 6.184, 20.583], [0.905, 9.951, 15.766], [0.181, 4.888, 22.079], [3.041, 6.536, 24.155], [7.969, 4.484, 22.601], [4.848, 1.402, 19.82], [0.544, 2.995, 24.064], [8.414, 6.362, 24.245], [6.701, 9.94, 22.544], [4.468, 6.236, 19.648], [1.287, 3.016, 20.568], [6.493, 8.21, 18.768], [7.84, 6.627, 18.763], [5.509, 1.28, 22.309], [4.867, 8.32, 20.025], [4.184, 8.218, 23.666], [1.874, 2.991, 22.538], [3.776, 6.856, 13.192], [2.697, 8.245, 22.252], [1.586, 9.942, 22.621], [8.62, 7.65, 16.881], [4.236, 1.032, 23.918], [7.48, 4.307, 16.445], [2.974, 8.2, 19.167], [9.606, 8.011, 23.822], [0.354, 6.422, 24.126], [1.306, 6.499, 20.272], [2.774, 4.783, 22.311], [6.434, 0.689, 18.35], [5.762, 1.722, 24.926], [5.598, 4.622, 20.134], [0.563, 10.119, 18.342], [8.632, 2.942, 24.626], [6.91, 6.31, 22.728], [7.965, 2.49, 19.023], [8.02, 0.852, 23.197], [3.994, 3.374, 19.793], [4.304, 4.919, 23.82], [2.851, 6.293, 18.416], [5.671, 1.246, 15.275], [2.818, 8.262, 14.182], [1.742, 4.559, 18.554], [3.46, 2.996, 23.989], [9.185, 3.539, 20.04], [5.404, 8.09, 21.97], [1.313, 9.926, 20.639], [5.532, 6.748, 24.102], [2.714, 1.127, 22.397], [1.667, 6.446, 22.557], [7.922, 9.755, 18.889], [4.433, 1.868, 17.748], [5.992, 4.275, 24.606], [5.4, 4.899, 22.113], [0.8, 8.379, 19.492], [5.35, 6.852, 14.605], [0.615, 1.168, 19.92], [6.821, 2.789, 23.687], [1.321, 3.346, 14.949], [9.19, 8.188, 19.446], [9.525, 3.184, 11.908], [6.229, 9.154, 16.265], [3.963, 4.704, 17.453], [7.004, 4.584, 18.47], [5.841, 4.063, 15.417], [2.66, 1.314, 19.274], [8.651, 7.802, 11.858], [10.192, 6.387, 16.396], [2.239, 8.552, 15.903], [3.384, 5.178, 14.411], [5.177, 0.336, 12.697], [6.413, 2.7, 20.267], [10.422, 0.663, 16.817], [2.709, 2.857, 18.195], [2.582, 2.696, 16.183], [1.107, 7.456, 17.595], [7.107, 2.378, 12.67], [5.215, 0.369, 16.652], [4.579, 5.397, 15.802], [6.501, 6.313, 16.764], [7.093, 7.691, 15.491], [3.532, 9.87, 16.397], [0.018, 2.043, 15.332], [8.765, 10.471, 17.002], [9.641, 5.677, 18.357]]}, "structure_after_r2SCAN": {"cell_angstrom": [10.5, 10.5, 30.0], "elements": "Si Si O O Si O Si O Si Si O O O O O O Si O O Si O O Si O O O O O Si O O O O Si O O Si Si O O Si O Si Si O O Si Si O O O O O O Si O O O O O O O Si O O Si O Si Si O O Si O O O O O O Hf O Hf O O O Hf O O O O O O O Hf O O Hf O O O Hf O Hf Hf Hf Hf O Hf O Hf Hf O Hf O O O O O Hf O O Hf Hf O O Hf Hf O O O O O O O O O Hf Hf O O O Hf O Hf Hf Te O O O O O O O O Nb Nb O O O Nb Nb O O O Nb Nb O Te O O O O", "tags": "010100001110000111011110010011111110011000011100010101100011100111101110222111122111211111221222111121221221211221212112212121111211122211211112111111111111111111111111111", "positions_angstrom": [[4.026, 0.804, 6.043], [7.942, 3.481, 11.794], [7.85, 9.579, 5.197], [8.166, 6.241, 9.791], [6.425, 9.243, 5.955], [7.815, 1.216, 8.411], [9.622, 6.257, 5.872], [5.628, 2.714, 8.69], [4.838, 8.135, 10.425], [2.678, 2.761, 10.44], [2.708, 5.964, 11.706], [0.784, 2.546, 5.352], [5.471, 4.987, 5.403], [0.204, 5.222, 5.172], [9.85, 6.064, 7.491], [6.106, 7.78, 9.498], [6.888, 2.054, 9.437], [1.741, 10.058, 9.53], [6.724, 6.075, 7.464], [6.722, 6.352, 9.054], [10.298, 4.22, 9.449], [3.646, 3.965, 10.045], [0.053, 4.106, 11.042], [9.876, 7.841, 5.525], [8.093, 5.905, 5.363], [4.506, 9.724, 10.503], [2.8, 4.302, 5.291], [1.184, 4.244, 7.365], [8.68, 6.24, 11.338], [6.393, 1.032, 10.573], [1.494, 6.171, 9.18], [2.175, 2.042, 9.094], [1.086, 4.04, 16.115], [4.802, 4.09, 8.948], [5.736, 5.21, 9.62], [3.598, 0.368, 7.576], [8.024, 10.09, 8.32], [2.258, 6.832, 10.431], [5.05, 7.549, 11.914], [4.524, 2.376, 5.887], [1.084, 0.961, 5.655], [5.212, 10.276, 5.571], [9.383, 9.387, 5.767], [8.771, 9.361, 11.351], [7.741, 5.091, 12.119], [3.568, 1.718, 11.274], [1.238, 4.073, 5.753], [2.177, 0.593, 8.365], [4.113, 4.438, 7.544], [0.785, 6.683, 15.273], [6.049, 7.687, 5.556], [3.559, 7.457, 9.709], [2.629, 0.649, 5.175], [8.316, 9.5, 9.799], [6.628, 0.87, 12.171], [6.734, 9.429, 7.557], [9.28, 9.691, 7.372], [1.032, 0.646, 7.243], [7.636, 3.25, 10.216], [1.482, 3.404, 11.325], [1.278, 7.977, 11.008], [10.432, 10.447, 5.074], [4.257, 4.004, 5.987], [7.796, 10.243, 12.325], [9.45, 0.234, 19.551], [1.308, 9.571, 11.029], [10.289, 9.968, 11.467], [0.467, 5.274, 8.385], [3.93, 0.198, 11.669], [10.196, 5.643, 11.525], [2.457, 10.095, 12.089], [6.55, 6.152, 5.87], [5.756, 9.022, 24.212], [8.221, 7.603, 22.87], [3.206, 9.146, 24.326], [1.028, 1.446, 18.084], [9.051, 4.621, 15.564], [0.473, 0.437, 22.255], [0.588, 3.978, 20.073], [10.729, 9.173, 24.369], [10.057, 0.599, 24.016], [8.541, 1.987, 17.144], [0.493, 7.409, 22.334], [7.428, 9.378, 20.729], [9.824, 3.936, 23.883], [3.704, 6.36, 16.557], [4.72, 9.392, 20.343], [7.412, 5.466, 20.689], [1.175, 9.292, 15.831], [0.47, 4.15, 22.176], [3.317, 5.803, 24.253], [8.245, 3.751, 22.699], [5.171, 0.687, 19.814], [0.821, 2.262, 24.162], [8.69, 5.629, 24.344], [6.977, 9.207, 22.643], [4.79, 5.474, 19.597], [1.558, 2.282, 20.67], [6.832, 7.488, 18.906], [8.196, 5.918, 18.9], [5.785, 0.547, 22.407], [5.149, 7.539, 20.082], [4.46, 7.485, 23.764], [2.15, 2.258, 22.637], [3.989, 6.413, 13.142], [2.973, 7.512, 22.35], [1.862, 9.209, 22.719], [8.845, 6.84, 16.947], [4.512, 0.299, 24.016], [7.664, 3.58, 16.48], [3.284, 7.449, 19.213], [9.882, 7.278, 23.921], [0.63, 5.689, 24.225], [1.599, 5.783, 20.375], [3.051, 4.05, 22.409], [6.726, -0.04, 18.424], [6.038, 0.989, 25.024], [5.909, 3.899, 20.214], [0.914, 9.402, 18.41], [8.908, 2.209, 24.725], [7.186, 5.577, 22.826], [8.286, 1.826, 19.1], [8.296, 0.119, 23.295], [4.334, 2.694, 19.737], [4.58, 4.186, 23.918], [3.167, 5.555, 18.373], [6.058, 0.466, 15.314], [3.015, 7.715, 14.217], [2.081, 3.826, 18.638], [3.737, 2.263, 24.087], [9.436, 2.963, 20.09], [5.678, 7.377, 22.04], [1.635, 9.178, 20.725], [5.809, 6.015, 24.2], [2.99, 0.394, 22.495], [1.944, 5.713, 22.655], [8.236, 9.061, 19.003], [4.741, 1.147, 17.738], [6.269, 3.542, 24.704], [5.664, 4.182, 22.19], [1.141, 7.644, 19.549], [5.598, 6.322, 14.547], [0.98, 0.426, 19.997], [7.098, 2.056, 23.785], [1.535, 2.599, 15.003], [9.518, 7.485, 19.509], [9.534, 3.172, 11.902], [6.511, 8.401, 16.398], [4.164, 3.989, 17.293], [7.291, 3.925, 18.516], [6.074, 3.39, 15.338], [3.004, 0.628, 19.338], [8.655, 7.791, 11.84], [10.448, 5.642, 16.476], [2.5, 7.889, 15.974], [3.694, 4.629, 14.225], [5.171, 0.375, 12.728], [6.715, 1.986, 20.33], [10.688, -0.043, 16.916], [3.009, 2.138, 18.176], [2.832, 1.911, 16.169], [1.422, 6.737, 17.648], [7.121, 2.37, 12.667], [5.539, -0.364, 16.701], [4.837, 4.755, 15.678], [6.66, 5.592, 16.681], [7.33, 6.988, 15.517], [3.822, 9.166, 16.465], [0.214, 1.357, 15.446], [9.061, 9.706, 17.076], [10.006, 5.007, 18.44]]}, "run_times": ["melt and quench of 2 cells with the learned potential PET-MAD, 64 runs (171 atoms): 3,088 to 7,959 s each on 4 vCPUs (AMD EPYC, Intel Xeon).", "r²SCAN relaxation, 128 runs (171 atoms): 127 to 1,144 s each on 16 vCPUs (AMD EPYC, Intel Xeon).", "HSE06 single point, 4 runs (171 atoms): 452 to 833 s each on 16 vCPUs (AMD EPYC, Intel Xeon)."]}